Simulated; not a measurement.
{"material": "amorphous Ge₅₀Si₂₀Se₃₀", "nominal_atomic_percent": {"Ge": 50.0, "Se": 30.0, "Si": 20.0}, "how_its_cells_were_made": "A learned potential (a NEP) cooled 6 melts of about 100 atoms (starting temperature 1200 K) at 0.7 K/ps, under 0.3 GPa, and another, PET-MAD, annealed them. VASP, in r²SCAN+rVV10 without spin, then relaxed each glass's atoms and volume at 0 K. The melts were cooled under a load, which was chosen to bring six trial glasses near their measured densities. So fast a quench leaves more disorder than a real glass has, and the composition may really crystallise or unmix.", "cell": "Number 6 of 6. One cell's values scatter about the glass's.", "atoms_in_the_cell": {"Ge": 50, "Se": 30, "Si": 20}, "structure": {"method": "A learned potential's quench, last relaxed in r²SCAN+rVV10 by our DFT code.", "cubic_cell_side_angstrom": 13.464, "positions_angstrom": {"Ge": [[5.28, 7.31, 7.02], [11.31, 0.15, 2.44], [12.22, 0.53, 0.18], [5.41, 9.82, 13.44], [1.21, 6.67, 5.52], [6.25, 11.61, 9.96], [10.16, 0.64, 5.95], [7.65, 10.97, 8.02], [4.38, 0.58, 13.19], [7.1, 2.49, 4.56], [9.12, 10.9, 12.85], [8.94, 8.83, 8.19], [9.75, 9.16, 3.34], [12.98, 0.2, 10.18], [3.04, 3.21, 3.44], [6.06, 9.05, 3.95], [3.78, 12.02, 10.16], [6.3, 2.19, 0.68], [9.53, 2.72, 4.9], [8.09, 1.74, 9.32], [9.8, 2.84, 10.67], [12.52, 0.28, 5.74], [7.49, 8.2, 10.14], [13.06, 12.4, 3.8], [0.25, 9.96, 3.39], [2.81, 4.79, 5.37], [12.52, 3.38, 7.49], [8.55, 5.03, 7.83], [0.08, 2.45, 5.41], [12.71, 3.83, 3.5], [10.47, 4.38, 6.49], [2.29, 1.3, 4.86], [10.18, 1.68, 12.8], [0.04, 12.89, 7.83], [4.91, 3.97, 2.0], [1.11, 3.98, 10.78], [7.77, 7.16, 6.77], [8.05, 7.64, 4.33], [0.88, 4.77, 8.39], [12.65, 9.13, 0.42], [8.93, 12.9, 2.72], [5.48, 6.84, 9.46], [5.59, 9.7, 6.37], [11.54, 1.91, 9.21], [11.99, 8.3, 2.72], [7.08, 10.07, 11.64], [2.17, 8.63, 4.38], [13.38, 12.27, 12.25], [4.24, 7.52, 3.43], [12.61, 6.24, 4.13]], "Se": [[8.31, 13.39, 12.75], [3.71, 11.54, 12.72], [0.0, 10.53, 7.27], [3.09, 9.8, 9.22], [1.55, 5.96, 1.64], [7.1, 12.52, 6.23], [3.33, 10.46, 5.49], [9.89, 11.97, 8.98], [1.57, 0.02, 2.9], [5.66, 2.34, 6.54], [5.77, 4.45, 9.89], [3.07, 3.94, 12.16], [10.95, 6.61, 5.79], [8.21, 5.71, 2.97], [0.83, 7.07, 7.85], [11.39, 6.07, 9.7], [12.74, 3.91, 12.3], [5.12, 1.37, 11.03], [9.5, 3.19, 1.09], [1.12, 10.31, 1.18], [11.46, 9.52, 10.33], [10.3, 10.44, 5.34], [1.61, 1.57, 10.31], [9.98, 7.27, 13.06], [2.87, 3.78, 7.54], [2.52, 13.19, 7.54], [5.32, 12.58, 2.87], [0.12, 7.47, 12.44], [3.66, 7.19, 11.05], [6.65, 5.99, 13.13]], "Si": [[11.5, 10.7, 12.3], [8.3, 6.6, 11.63], [8.64, 10.74, 1.77], [4.79, 7.38, 13.04], [2.29, 1.79, 12.59], [1.13, 3.7, 2.07], [6.33, 10.59, 2.15], [11.58, 7.53, 11.41], [6.87, 3.41, 8.18], [9.34, 5.1, 10.16], [0.32, 2.39, 0.26], [6.35, 4.62, 3.78], [4.87, 5.91, 5.14], [6.92, 0.82, 2.68], [10.81, 2.5, 2.9], [7.05, 0.21, 10.74], [9.8, 0.61, 8.21], [9.03, 12.3, 5.02], [3.87, 6.15, 1.46], [2.22, 10.88, 7.48]]}}, "density": {"method": "The volume that VASP's r²SCAN+rVV10 gave after the learned potential's quench.", "known_error": "It was about 4% under the measured density in 32 chalcogenide glasses and films.", "g_per_cm3": 4.46}, "thermal_conductivity": {"method": "Calculated by the harmonic theory of Allen and Feldman, in r²SCAN+rVV10 without spin, by our plane-wave PAW DFT code. That relaxed the cell's atoms again at its volume, to 0.003 eV/Å, and found its force constants by perturbation theory, at 300 eV and Γ. They were interpolated to 4×4×4 wavevectors. The long-ranged forces of the Born charges are left out in this cell, where the filled and empty levels at that k-point, which may be a defect's, lie within 0.5 eV, and the levels there are smeared by 0.05 eV. A mode's diffusivity sums its couplings to the others by the heat flux, and we gave that sum's delta function a Gaussian's standard deviation of 0.56 meV, which is four spacings of the lower half of the modes. The modes have Bose–Einstein statistics, and the structure is frozen at every temperature. Anharmonicity, the long free paths of sound waves, any electrons' heat and a film's interfaces are left out.", "known_error": "It usually reads low, and it failed its check on changes. For about 35 chalcogenide glasses and films at room temperature, it gave a median of about 0.75 of the measured value, and 0.6 to 1.15 for eight in ten. Most bulk selenides read about 0.7, as did Ge₂Sb₂Te₅, the best-measured film, while one laboratory's films and two Te-rich glasses mostly read high. It followed the changes among bulk Ge–Ga–Se glasses, but among like tellurides it did worse than assuming none. Other temperatures are unchecked, and many such glasses soften or crystallise below 600 K.", "at_300_k_w_per_m_k": 0.262, "along_x_y_and_z_at_300_k_w_per_m_k": [0.223, 0.282, 0.281], "by_temperature_w_per_m_k": {"100 K": 0.221, "150 K": 0.244, "200 K": 0.254, "250 K": 0.259, "300 K": 0.262, "400 K": 0.265, "500 K": 0.267, "600 K": 0.268}}, "run_times": ["r²SCAN+rVV10 relaxation, perturbation theory and Allen–Feldman sums in our DFT code (100 atoms): 639 s on 16 vCPUs (AMD EPYC)."]}